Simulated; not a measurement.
{"formula": "RbNaInI6", "space_group": "P1", "property": "Bader charges", "method": {"name": "r²SCAN+rVV10, with Bader's analysis of the density", "program": "our DFT code", "known_error": "In our tests on over 100 crystals, our DFT code's and VASP's mean charges of an element differed by 0.01 e in the median, and by about 0.3 e at most, in perchlorates, where our DFT code's match a calculation with all the electrons."}, "notes": ["Sites are numbered by element in the order of the structure's list, and are given only where an element's atoms differ by 0.05 e or more.", "A Bader charge is not an oxidation state: in a salt it's usually smaller, and in an alloy it also counts how the atoms share the space.", "Our own script averages the atoms' charges, and gives any maximum of the density on a bond between two like atoms of a non-metal or metalloid to those atoms.", "Electrons between the atoms, as in an electride, count as an atom's unless the density has a maximum there.", "The values leave out spin–orbit coupling."], "caution": "The crystal's structure or ground state is in some doubt; see the notes after the results.", "values": {"mean_charges_e": {"Rb": 0.85, "Na": 0.88, "In": 1.15, "I": -0.48}, "charges_of_unlike_sites_e": {"I1": -0.42, "I2": -0.55, "I3": -0.48, "I4": -0.54, "I5": -0.41, "I6": -0.48}, "mean_basin_volumes_Å3": {"Rb": 30.0, "Na": 10.9, "In": 20.3, "I": 49.6}}, "structure": {"cell": {"a": 6.6, "b": 7.548, "c": 8.073, "alpha": 95.16, "beta": 90.14, "gamma": 64.21}, "sites": [["Rb", "1a", 0, 0, 0], ["Na", "1a", 0.3304, 0.3835, 0.6197], ["In", "1a", 0.7124, 0.7693, 0.4477], ["I", "1a", 0.0082, 0.4963, 0.9666], ["I", "1a", 0.1257, 0.7799, 0.4555], ["I", "1a", 0.4778, 0.0468, 0.2373], ["I", "1a", 0.5147, -0.028, 0.7495], ["I", "1a", 0.5079, 0.4983, 0.9667], ["I", "1a", 0.8119, 0.3793, 0.4481]], "relaxed_in": "r²SCAN+rVV10", "starting_structure": "a calculated one from the Alexandria database"}, "ground_state": {"method": "r²SCAN+rVV10", "program": "our DFT code", "energy_above_hull_meV_per_atom": 38, "magnetic_order": "none"}, "notes_on_the_results": {"notes": ["The remaining notes are on the crystal's structure and ground state.", "The crystal's relaxation moved far from the starting structure.", "In our runs, under 1% of the halogen-rich crystals that began from a measured structure were metals without moments. So the real crystal may distort, split its valences or take moments, and have a gap, though HSE06 seldom opened one in such a metal's own structure."]}, "run_times": {"this_property": ["Our DFT code, r²SCAN+rVV10 single point with Bader charges (9 atoms, 252 k-points): 66 s on 16 vCPUs (Intel Xeon)."]}}